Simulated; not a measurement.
{"formula": "YFe2Al", "space_group": "Pmma", "property": "magnetic moments under pressure", "method": {"name": "r²SCAN, from cells of slightly less and more volume with the shape and atoms relaxed, at 0 K", "program": "dft", "known_error": "In our tests of r²SCAN on three strongly magnetic metals, the net moment's fall with pressure was within 12% of the measured one in two of them, but three times too small in YFe₂, and in 29 crystals whose d ln m/d ln V was 1 or more, another meta-GGA found no magnetic order in half, and typically differed by a factor of two in the rest."}, "notes": ["The remaining notes are on the crystal's structure and ground state.", "r²SCAN puts the magnetic metals Cr, Fe and Co too low in energy beside many of their compounds, so one that has been made can seem unstable, most of all where that element is among its competing phases.", "r²SCAN can give a metal moments that are too large, or that the real one lacks, and can choose the wrong order."], "caution": "The crystal's structure or ground state is in some doubt; see the notes after the results.", "structure": {"cell": {"a": 5.029, "b": 3.969, "c": 6.954}, "sites": [["Y", "2e", 0.25, 0, 0.3142], ["Fe", "2b", 0, 0.5, 0], ["Fe", "2e", 0.25, 0, 0.9047], ["Al", "2f", 0.25, 0.5, 0.6715]], "relaxed_in": "r²SCAN", "starting_structure": "a calculated one, made by putting other elements into a structure from the Materials Project or the Crystallography Open Database and relaxing it with the learned potential PET-OMat"}, "values": {"log_moment_slope_with_log_volume": 0.79, "hydrostatic_bulk_modulus_GPa": 88.8}, "ground_state": {"method": "r²SCAN", "program": "dft", "energy_above_hull_meV_per_atom": 3, "magnetic_order": "ferromagnetic", "kind_of_order_is_decided_in_this_method": false}, "notes_on_the_results": {"notes": ["With 2% less and more volume (steps of 0.02 in ln V), and the shape and atoms relaxed, in the same magnetic order, the pressure changes by +1.87 and −1.68 GPa, which is a bulk modulus of 88.8 GPa. Each 1% of volume changes a by 0.34%, b by 0.28% and c by 0.38%.", "The integral of the spin density's size, which is 1.47 μB per atom, changes by −1.59% when squeezed and by +1.56% when stretched, so d ln m/d ln V is 0.79. The net moment changes by −0.057 and +0.067 μB per formula unit.", "The remaining notes are on the crystal's structure and ground state.", "The magnetic order is undecided, since the lowest states are too close to rank with confidence."]}, "run_times": {"this_property": ["r²SCAN relaxation in a fixed cell, 6 runs (8 atoms, 630 k-points, spin-polarised): from 10 s (2 steps) to 44 s (4 steps) on 16 vCPUs, summing to 2.4 min."]}}